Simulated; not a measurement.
{"formula": "Fe3Ga4", "space_group": "C2/m", "property": "surface energy and work function", "of": {"face": "(0 0 1)", "termination": "2 Ga, with Fe at 0.70 Å beneath it as cut"}, "method": {"name": "r²SCAN on a slab", "program": "dft", "known_error": "In our r²SCAN tests on four faces of Fe and Ni, work functions were 0.25 to 1.0 eV too low, and Fe's mean surface energy matched measurement; other magnets' are untested."}, "notes": ["The slab was started in the crystal's magnetic order, and no other was tried at the face.", "The surface stress is rough: in our test on one face of a metal, it went from 0.8 to 1.9 N/m with the mesh and the thickness.", "The moments are sizes, for each element's outermost atoms, however deep those lie. Each is within a sphere whose radius is about 0.4 of its atom's shortest bond, so a change in that bond at the face changes the value by that alone.", "The cut breaks 33.9 Ga–Ga (2.59 to 3.00 Å) and 26.0 Fe–Ga (2.48 to 2.64 Å) bonds per nm², for the two new faces together.", "The slab is bare and stoichiometric. A learned potential (PET-OMat) chose its cut and starting positions, from which r²SCAN relaxed it. A reconstruction may have been missed, and no other thickness was tried.", "The remaining notes are on the crystal's structure and ground state.", "r²SCAN can give a metal moments that are too large, or that the real one lacks, and can choose the wrong order."], "structure": {"cell": {"a": 10.076, "b": 7.623, "c": 7.807, "beta": 106.39}, "sites": [["Fe", "2a", 0, 0, 0], ["Fe", "4i", 0.2213, 0, 0.6398], ["Fe", "4i", 0.4914, 0, 0.3056], ["Fe", "8j", 0.136, 0.2018, 0.8474], ["Ga", "4i", 0.0406, 0, 0.3477], ["Ga", "4i", 0.2665, 0, 0.081], ["Ga", "8j", 0.1086, 0.2965, 0.1513], ["Ga", "8j", 0.1467, 0.3159, 0.5466]], "relaxed_in": "r²SCAN", "starting_structure": "a measured one from the Crystallography Open Database", "slab": {"atoms": 42, "thickness_A": 15.0, "surface_cell": {"a": 6.32, "b": 6.32, "gamma": 105.8}}}, "values": {"surface_energy_J_per_m2": 1.51, "work_function_eV": 4.53, "tensile_surface_stress_averaged_over_directions_N_per_m": 2.0, "outer_atoms_move_out_from_slab_middle_A": {"Ga": -0.04}, "moment_within_spheres_of_topmost_atoms_μB": {"Fe": 2.9}, "their_moment_within_spheres_in_the_crystal_μB": {"Fe": 2.41}}, "ground_state": {"method": "r²SCAN", "program": "dft", "energy_above_hull_meV_per_atom": 0, "magnetic_order": "antiferromagnetic"}, "run_times": {"this_property": ["The learned potential PET-OMat, first guess at the structure, which DFT may not use (42 atoms): 8 s on 4 vCPUs (Intel Xeon).", "The learned potential PET-OMat, screening and relaxations of candidate slabs, 3 runs (at most 96 atoms): from 66 s (1 face) to 1.7 min (3 faces) on 16 vCPUs (AMD EPYC), summing to 4.1 min.", "r²SCAN relaxation in a fixed cell, 2 runs (spin-polarised, cell with vacuum, 6 steps): 2.4 min (42 atoms, 36 k-points) and 5.8 min (84 atoms, 18 k-points) on 16 vCPUs (AMD EPYC).", "r²SCAN relaxation in a fixed cell, 2 runs (84 atoms, 18 k-points, spin-polarised, cell with vacuum): 4.0 min (7 steps) and 11 min (9 steps) on 32 vCPUs (AMD EPYC).", "r²SCAN single point, 5 runs (spin-polarised): from 2.4 min (42 atoms, 405 k-points) to 5.4 min (84 atoms, 36 k-points, cell with vacuum) on 16 vCPUs (AMD EPYC), summing to 18 min.", "r²SCAN single point, 2 runs (84 atoms, 36 k-points, spin-polarised, cell with vacuum): 5.9 to 6.3 min each on 32 vCPUs (AMD EPYC).", "Together these used 23 vCPU-hours.", "These runs were for 4 cuts of its faces together."]}}